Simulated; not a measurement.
{"formula": "Pd5Pt6Cu", "space_group": "Immm", "property": "relaxed structure and formation energy", "method": {"name": "r²SCAN", "program": "dft", "known_error": "On alloys and other crystals with few anions or none in our tests, it missed measured formation enthalpies by 0.05 eV per atom and volumes by 1.5% on average. Its competing phases and elements may have used any of our builds. Put on one zero, their energies agreed within 0.13 meV per atom in nine of ten, but about one magnetic run in fifty ended in another state."}, "notes": ["A learned potential took the relaxation's first steps, and DFT finished it. No distortion of lower symmetry was looked for, except any that an order of spins or orbitals brings, so the crystal may be unstable against one.", "The values with spin–orbit coupling rest on a further run, with no atom moved. All the others leave it out.", "The hull is built from a list of measured and predicted phases of these elements, in the same method. Most of those were relaxed by a learned potential and then loosely by DFT, which in a few left the potential's cell as it was.", "In our tests the cohesive energies of 22 transition metals missed by 0.4 eV per atom on average, and a compound carries its elements' errors in proportion.", "The states at the Fermi level are averaged over about 0.1 eV.", "A label such as Pd1 counts that element's sites, in the structure's order.", "The formation energy is relative to fcc Pd (ferromagnetic in r²SCAN, unlike the real metal; the moments lower that metal by about 10 meV per Pd atom), fcc Pt and fcc Cu.", "Our list of phases has no other structure of this formula, so none was compared."], "values": {"formation_energy_eV_per_atom": -0.059, "energy_above_hull_meV_per_atom": 13, "cohesive_energy_eV_per_atom": 4.93, "band_gap_eV": 0.0, "states_at_fermi_level_per_eV_per_atom": 1.61, "unenhanced_sommerfeld_coefficient_mJ_per_K2_per_mol_of_atoms": 3.79, "density_g_per_cm3": 16.49, "volume_Å3_per_atom": 14.82, "magnetic_order": "none", "list_of_orders": [{"order": "parallel spins", "energy_meV_per_magnetic_atom": -0.4}, {"order": "no moments", "energy_meV_per_magnetic_atom": 0}], "formation_energy_with_spin_orbit_eV_per_atom": -0.063, "band_gap_with_spin_orbit_eV": 0.0, "states_at_fermi_level_with_spin_orbit_per_eV_per_atom": 1.53, "dimensions_of_bonding": 3, "is_polar": false, "nearest_neighbours_Å": {"Pd–Pt": 2.7, "Pd–Cu": 2.71, "Pd–Pd": 2.74, "Pt–Pt": 2.74}, "neighbours": {"Pd1": "4 Pd at 2.74 Å and 8 Pt (4 at 2.76 and 4 at 2.79 Å) [cuboctahedron]", "Pd2": "8 Pt (2 at 2.70, 4 at 2.75 and 2 at 2.82 Å), 2 Cu at 2.71 Å and 2 Pd at 2.79 Å [cuboctahedron]", "Pd3": "4 Pd (2 at 2.74 and 2 at 2.79 Å) and 8 Pt (2 at 2.76 and 6 at 2.78 Å) [cuboctahedron]", "Pt1": "6 Pd (2 at 2.70, 2 at 2.78 and 2 at 2.79 Å), 4 Pt at 2.74 Å and 2 Cu at 2.74 Å [cuboctahedron]", "Pt2": "4 Pt (2 at 2.74 and 2 at 2.77 Å), 1 Cu at 2.74 Å and 7 Pd at 2.75 to 2.82 Å [cuboctahedron]", "Cu": "4 Pd at 2.71 Å and 8 Pt at 2.74 Å [cuboctahedron]"}, "shortest_distances_of_other_pairs_Å": {"Cu–Cu": 3.89}, "lowest_mixture_of_other_formulas": [{"formula": "Pd2Pt5Cu", "space_group": "I4/mmm", "share_of_atoms": 0.667, "formation_energy_eV_per_atom": -0.095, "structure_is_from": "Alexandria"}, {"formula": "Pd3Pt", "space_group": "Cmmm", "share_of_atoms": 0.333, "formation_energy_eV_per_atom": -0.026, "structure_is_by_analogy": true}], "energy_above_that_mixture_meV_per_atom": 13}, "structure": {"cell": {"a": 3.889, "b": 7.85, "c": 11.647}, "sites": [["Pd", "2a", 0, 0, 0], ["Pd", "4i", 0, 0, 0.3379], ["Pd", "4j", 0.5, 0, 0.166], ["Pt", "4h", 0, 0.2459, 0.5], ["Pt", "8l", 0, 0.2522, 0.1653], ["Cu", "2d", 0.5, 0, 0.5]], "relaxed_in": "r²SCAN", "before_relaxation": {"source": "a calculated one from the Alexandria database", "space_group": "Immm", "cell": {"a": 3.922, "b": 7.922, "c": 11.799}, "sites": [["Pd", "2a", 0, 0, 0], ["Pd", "4i", 0, 0, 0.3377], ["Pd", "4j", 0.5, 0, 0.1661], ["Pt", "4h", 0, 0.2463, 0.5], ["Pt", "8l", 0, 0.252, 0.1654], ["Cu", "2d", 0.5, 0, 0.5]]}}, "notes_on_the_results": {"notes": ["The relaxed crystal is itself among the listed phases, one from Alexandria.", "This is the lowest state found from 11 collinear starts. The list's distances and energies, per Pd or Pt atom, are from rougher runs with fewer k-points, on the structure relaxed from parallel spins. With the two compared states relaxed and with the full k-points, the lowest of them loses its moments."]}, "run_times": {"relaxation_and_ground_state": ["The learned potential PET-MAD, first guess at the structure, which DFT may not use (12 atoms): 13 s on 4 vCPUs (AMD EPYC).", "r²SCAN single point, 17 runs (12 atoms): from 20 s (189 k-points, light settings) to 51 s (189 k-points, spin-polarised, light settings) on 4 vCPUs (Intel Xeon), summing to 11 min.", "r²SCAN single point, 8 runs: from 20 s (12 atoms, 540 k-points) to 49 s (12 atoms, 540 k-points, spin-polarised) on 16 vCPUs (Intel Xeon), summing to 4.8 min.", "r²SCAN relaxation, 3 runs (12 atoms, 5 steps): from 15 s (540 k-points) to 54 s (288 k-points, spin-polarised) on 16 vCPUs (Intel Xeon), summing to 2.0 min.", "r²SCAN single point with band energies (12 atoms, 288 k-points, bands at 192 k-points): 20 s on 16 vCPUs (Intel Xeon).", "r²SCAN single point with density of states (12 atoms, 128 k-points, 1,024-point k-mesh for the density of states): 22 s on 16 vCPUs (Intel Xeon).", "r²SCAN+SOC single point with density of states (12 atoms, 128 k-points, 1,024-point k-mesh for the density of states): 83 s on 16 vCPUs (Intel Xeon).", "Together these used 3.1 vCPU-hours."]}}